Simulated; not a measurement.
{"property": "adsorption energy", "adsorbate": "SiH2(NEt2)2", "adsorbate_name": "bis(diethylamino)silane", "adsorbate_formula": "C8H22N2Si", "surface": "α-cristobalite SiO₂(101) with 4.9 single silanols per nm²", "series": ["Adsorption of the disubstituted silanes, SiH2X2, on α-cristobalite SiO₂(101) with 4.9 single silanols per nm², changing the group X", "Adsorption of SiH2(NEt2)2 on hydroxylated crystalline oxides, changing the oxide", "Adsorption of SiH2(NEt2)2 on hydroxylated SiO₂, changing its form and face", "Adsorption of SiH2(NEt2)2 on the metals, nitrides and oxides that meet in selective deposition, changing the surface", "Adsorption of SiH2(NEt2)2 on α-cristobalite SiO₂(101), changing how the surface is ended"], "definition": "The energy of the slab with one adsorbate, less those of the relaxed clean slab and the free adsorbate, so that a negative one means binding. It has no zero-point, thermal or spin–orbit term.", "method": "Plane-wave PAW DFT, with a dipole correction and Gaussian smearing of 0.01 eV, extrapolated to none. r²SCAN+rVV10 relaxed the slabs at a cutoff of 570 eV with the Γ point. rev-vdW-DF2, RPBE-D3, HSE06-D3 and ωB97M-V are self-consistent single points on those structures, at 510 eV (570 for ωB97M-V). D3 is the dftd3 library's, with zero damping for RPBE and Becke–Johnson damping for HSE06. The free adsorbate is in a box, at Γ, relaxed from a conformer that the learned potential OrbMol chose. The DFT code's cutoffs are the middle of a smooth edge, and its single points have its search for lower electronic states. The slab's runs have no spin, and that with the adsorbate was tested for a magnetic state.", "slab": "The slab was cut from the bulk crystal, with two sheets of tetrahedra. Its lowest layers are held at the bulk's places, and their cut bonds are capped with H. Its top was annealed with the learned potential PET-MAD-S 1.6, and r²SCAN+rVV10 then chose among several forms. Its cell has 64 O, 32 Si and 16 H, and one adsorbate on one side, which is 0.61 per nm².", "search": "The learned potential PET-MAD with D3 and another learned potential proposed poses from 240 starts and 48 further moves. DFT took a few steps in 10 trials, and went on to relax 4. The search was for the whole molecule, and didn't look for its reactions, whose products may lie much lower. Starts were put in contact, so a barrier may lie between the gas and a structure here.", "known_errors": "Against 14 measured energies of small molecules on hydroxylated silica, r²SCAN+rVV10 failed our check. It missed them by 0.51 eV on average (95% of their mean), mostly binding too strongly, and changes between like cases by 0.30 eV (326%). The other methods' errors in the energies were 83% in rev-vdW-DF2, 78% in RPBE-D3, 101% in HSE06-D3 and 93% in ωB97M-V. All but one of those cases set a powder against the best site of a small patch of glass, which has deep hollows and strained Si. They leave out additions across a Si–O bond, by a rule made after the first results. On quartz, the one crystal, r²SCAN+rVV10's error was 5%. None of those adsorbates had Si. In 76 adsorptions of molecules on silicon and, less often, its oxide and nitride, mostly weak ones, the mean differences from our values corrected to CCSD(T) were 8% (0.05 eV) for r²SCAN+rVV10, 10% for rev-vdW-DF2, 12% for ωB97M-V, 15% for RPBE-D3 and 17% for HSE06-D3. In 70 random cases, two searches that were at least as thorough as this one differed by over 0.05 eV in five (by up to 1.2 eV, or about 50%), and in a sixth only one of them found a minimum with the molecule whole. So a lower structure is missed in a few per cent or more. In 25 cases, 1.3 to 2 times the area moved the energy by 0.02 eV on average (1%), and 0.19 at most. In 27 cases on nine crystalline faces, a slab half as thick again moved it by 0.01 eV on average (1%) and 0.08 at most, but on rutile TiO₂(110) the thickness moved it by up to 0.3 eV (12%).", "adsorption_energy_eV": {"r²SCAN+rVV10": -1.04, "rev-vdW-DF2": -0.94, "RPBE-D3": -0.96, "HSE06-D3": -1.09, "ωB97M-V": -1.04}, "agreement": "The 5 functionals agree on the sign. They span 0.15 eV, or 14% of r²SCAN+rVV10's value.", "log10_of_the_desorption_rate_per_s": {"about": "Only an estimate, which takes the binding energy for the barrier. Its prefactor of 1e16 per second is assumed, and could be off by two or three powers of ten. Each 0.1 eV of error in the energy is about another, and r²SCAN+rVV10 mostly binds too strongly, so the true rate is probably higher, and may lie outside the range. A reaction may come first.", "150 °C": {"r²SCAN+rVV10": 4, "range_over_the_functionals": [3, 5]}, "300 °C": {"r²SCAN+rVV10": 7, "range_over_the_functionals": [6, 8]}}, "in_r²SCAN+rVV10": {"geometry": {"about": "A bond here is a distance within 0.4 Å of the sum of two covalent radii, or 0.3 Å with H.", "binding": "No atom of it is within bonding distance of the surface. It accepts 2 hydrogen bonds.", "hydrogen_bonds_ang": [{"surface O–H···N": 1.84}, {"surface O–H···N": 1.93}], "height_of_its_lowest_Si_over_the_outermost_O_ang": 1.26, "its_most_changed_bonds_free_and_adsorbed_ang": {"Si–N": [[1.713, 1.742], [1.711, 1.737]], "C–N": [[1.455, 1.474], [1.457, 1.475], [1.455, 1.47], [1.458, 1.469]], "Si–H": [[1.491, 1.476], [1.489, 1.48]]}, "largest_move_in_the_slab_but_for_H_ang": {"O": 0.3}, "shortest_distance_to_its_periodic_images_ang": 5.27}, "parts_of_the_energy_eV": {"straining_the_slab": 0.22, "straining_the_adsorbate": 0.11, "between_its_periodic_images_without_the_slab": 0.0, "joining_the_two_in_those_shapes": -1.37}, "rVV10's_term_within_the_whole_eV": -0.48, "bader_charges_e": {"net_on_the_adsorbate's_atoms": 0.12, "at_its_closest_bonds_before_and_after": {"surface H (which had bonds to 1 O)": [0.62, 0.63], "adsorbate N (which had bonds to 2 C and 1 Si)": [-1.55, -1.52]}}, "dipole_of_the_free_adsorbate_debye": 1.08, "shift_of_the_vacuum_level_on_adsorption_eV": -0.83, "other_relaxed_structures": [{"binding": "No atom of it is within bonding distance of the surface. It accepts 2 hydrogen bonds.", "energy_from_the_same_zero_eV": -1.01}], "structure": {"about": "In Å, from the slab's nearest atom, with z along the outward normal.", "cell_ang": [[12.857, 0.0, 0.0], [-2.052, 12.692, 0.0], [0.0, 0.0, 32.0]], "adsorbate": ["Si 2.47 1.06 0.55", "H 1.98 2.43 0.31", "H 2.73 0.23 -0.64", "C 4.38 1.54 3.69", "C 4.30 2.18 2.31", "N 4.06 1.23 1.22", "C 4.99 0.09 1.16", "C 6.44 0.50 1.03", "H 3.51 0.91 3.89", "H 5.27 0.92 3.80", "H 4.43 2.31 4.47", "H 3.50 2.92 2.29", "H 5.23 2.73 2.12", "H 4.87 -0.55 2.05", "H 4.71 -0.52 0.30", "H 6.80 1.04 1.91", "H 6.58 1.15 0.16", "H 7.07 -0.38 0.89", "C 0.61 1.32 3.62", "C 0.20 1.02 2.18", "N 1.17 0.26 1.39", "C 1.48 -1.10 1.87", "C 0.25 -2.00 2.01", "H 1.50 1.95 3.64", "H 0.82 0.41 4.18", "H -0.19 1.86 4.13", "H -0.75 0.48 2.18", "H 0.01 1.95 1.65", "H 2.16 -1.55 1.14", "H 2.02 -1.07 2.82", "H -0.40 -1.67 2.82", "H -0.33 -2.03 1.09", "H 0.57 -3.01 2.24"], "nearest_atoms_of_the_slab": ["H 0.00 0.00 0.00", "H 4.62 2.30 -0.29", "H 8.58 2.05 -0.66", "H 0.50 -3.52 -0.73", "O 4.53 -1.66 -2.08", "O 8.85 -0.39 -1.09", "O -0.73 -0.04 -0.67", "O -0.40 -3.67 -1.04", "O 2.92 -3.35 -0.73", "O 4.85 2.84 -1.08", "O 0.80 1.60 -2.10", "O 3.29 1.67 -2.96", "O 8.55 3.02 -0.69", "O 1.94 -1.77 -2.52", "O 5.63 0.72 -2.53", "H 9.76 -0.42 -0.76", "Si 3.25 -2.64 -2.17", "O 2.00 3.90 -2.69", "Si 1.83 2.34 -3.09", "Si 4.79 2.10 -2.53", "H 3.20 -4.27 -0.63", "Si 5.56 -0.82 -3.00", "Si -0.47 0.59 -2.13", "H 2.31 5.94 -0.79", "H 4.93 5.25 -0.64", "O 7.04 -1.42 -2.76", "Si 8.60 -1.07 -2.55", "O 1.39 5.96 -1.11"]}}, "orbital_levels_from_the_vacuum_eV": {"about": "A thin slab's edges differ from a thick crystal's, and may be those of either face. An empty level within 1.2 eV of the vacuum is left out.", "r²SCAN+rVV10": {"clean_slab_over_the_whole_zone": {"highest_filled": -8.31, "lowest_empty": -1.59}, "free_adsorbate": {"highest_filled": -4.99}, "with_the_adsorbate_on_the_mesh": {"highest_filled": -5.49, "shares_of_those_on_the_adsorbate": [0.89]}}, "HSE06": {"clean_slab_over_the_whole_zone": {"highest_filled": -9.17, "lowest_empty": -1.4}, "free_adsorbate": {"highest_filled": -5.65}, "with_the_adsorbate_on_the_mesh": {"highest_filled": -6.14, "shares_of_those_on_the_adsorbate": [0.9]}}}, "runs_below": "They are those on the slab with its adsorbate, and any that ran out of memory. The references' had like inputs, and are left out with their warnings. The first steps were stopped after six on purpose, which the DFT code can call a failure.", "run_times": ["relaxations with a learned potential, and not DFT (145 atoms): 21 s on one shared H100.", "search for poses with the learned potential PET-MAD-S 1.6.0 and D3 (145 atoms): 1,603 s on 16 vCPUs (Intel Xeon).", "r²SCAN+rVV10 first steps from several poses in the DFT code, 3 runs (145 atoms): 225 to 538 s each on 8 vCPUs (AMD EPYC).", "r²SCAN+rVV10 relaxation, 4 runs (145 atoms): 50 to 771 s each on 8 vCPUs (AMD EPYC).", "run in the DFT code that needed more memory, 2 runs: 82 to 105 s each on 8 vCPUs (AMD EPYC).", "r²SCAN+rVV10 single point, 2 runs (145 atoms): 76 to 175 s each on 16 vCPUs (AMD EPYC).", "rev-vdW-DF2 and RPBE single points (145 atoms): 82 s on 8 vCPUs (AMD EPYC).", "HSE06 single point (145 atoms): 19 s on one H200.", "ωB97M-V single point (145 atoms): 22 s on one H200."]}